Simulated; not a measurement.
{"formula": "C4H4AgF4N2NbO", "space_group": "Cmce", "property": "relaxed structure and formation energy", "method": {"name": "r²SCAN+rVV10", "program": "dft", "known_error": "On molecular and organic crystals with hydrogen in our tests, none with a Hubbard U, it put 14 formation energies 0.1 eV per atom below their measured enthalpies, and made volumes 5% too small, on average. Its competing phases and elements may have used any of our builds. Put on one zero, their energies agreed within 0.13 meV per atom in nine of ten, but about one magnetic run in fifty ended in another state."}, "notes": ["The hull is built from a list of measured and predicted phases of these elements, in the same method. Most of those were relaxed by a learned potential and then loosely by DFT, which in a few left the potential's cell as it was.", "In our tests the cohesive energies of 22 transition metals missed by 0.4 eV per atom on average, and a compound carries its elements' errors in proportion.", "The formation energy leaves out zero-point energy, which matters with so much hydrogen.", "An organic compound can lie far above the hull and still keep, since its bonds change only over high barriers.", "The groups are judged by their atoms' distances, and leave out bonds to metals.", "A label such as C1 counts that element's sites, in the structure's order.", "Our list of phases has no other structure of this formula, so none was compared.", "r²SCAN+rVV10 puts Cu's and Ag's filled d levels too high, so such a compound's gap is typically 0.6 to 1.1 eV too narrow, and can close."], "caution": "Some of these results are doubtful; see the notes after them.", "values": {"formation_energy_eV_per_atom": -1.128, "energy_above_hull_meV_per_atom": 202, "cohesive_energy_eV_per_atom": 5.02, "band_gap_eV": 1.5, "gap_is_direct": true, "least_direct_gap_eV": 1.5, "density_g_per_cm3": 3.08, "volume_Å3_per_atom": 11.82, "magnetic_order": "none", "covalent_groups_of_non_metals_per_formula_unit": {"C4H4N2": 1}, "dimensions_of_bonding": 1, "is_polar": false, "nearest_neighbours_Å": {"C–H": 1.08, "C–N": 1.34, "Nb–O": 1.8, "Nb–F": 1.92, "Ag–N": 2.17}, "neighbours": {"Ag": "2 N at 2.17 Å (168° apart), 4 F at 2.60 to 2.79 Å and 1 O at 2.85 Å", "Nb": "2 O at 1.80 and 2.15 Å and 4 F (2 at 1.92, 1 at 1.93 and 1 at 1.94 Å) [NbO₂F₄ octahedron, uneven bonds, angles 81 to 98°]", "C1 and C2": "1 H at 1.08 Å, 1 N at 1.34 Å and 1 C at 1.39 Å (N–C–C 121°)", "O": "2 Nb at 1.80 and 2.15 Å (154° apart) and 1 Ag at 2.85 Å", "N": "2 C at 1.34 Å (118° apart) and 1 Ag at 2.17 Å", "H1 and H2": "1 C at 1.08 Å", "F1 and F2": "1 Nb at 1.93 to 1.94 Å and 2 Ag at 2.60 to 2.79 Å", "F3": "1 Nb at 1.92 Å"}, "shortest_distances_of_other_pairs_Å": {"Ag–C": 3.05, "Ag–Ag": 3.61, "Ag–Nb": 3.67, "Nb–Nb": 3.85}, "lowest_mixture_of_other_formulas": [{"formula": "(NH4)2NbOF5", "space_group": "C2/c", "share_of_atoms": 0.5, "formation_energy_eV_per_atom": -1.689, "structure_is_from": "the Materials Project"}, {"formula": "C", "share_of_atoms": 0.235}, {"formula": "NbOF3", "space_group": "Cmcm", "share_of_atoms": 0.147, "formation_energy_eV_per_atom": -3.289, "structure_is_from": "our own calculations"}, {"formula": "N2", "space_group": "P4_2/mnm", "share_of_atoms": 0.059, "formation_energy_eV_per_atom": -0.047, "structure_is_from": "the Materials Project"}, {"formula": "Ag", "share_of_atoms": 0.059}], "energy_above_that_mixture_meV_per_atom": 202}, "measured": ["Measured at an unlisted temperature: a = 14.301 Å, b = 7.820 Å and c = 15.008 Å (Lin and Maggard, Crystal Growth & Design, 2010; COD 4502555). The relaxed volume is 4.2% smaller. In the measured cell, the relaxed fractional coordinates put every atom but H within 0.25 Å of its measured place, and every H within 0.30 Å. A measured place of H is often rough, above all where it was found with X-rays, which hardly see H and put it too near the atom that it is bonded to.", "Measured: volume 12.34 Å³/atom (296 K, diffraction)."], "structure": {"cell": {"a": 14.135, "b": 7.685, "c": 14.794}, "sites": [["Ag", "8f", 0, 0.2295, 0.0267], ["Nb", "8f", 0, 0.038, 0.7434], ["C", "16g", 0.1899, 0.2252, 0.4315], ["C", "16g", 0.2132, 0.2149, 0.0816], ["O", "8f", 0, 0.2326, 0.2191], ["N", "16g", 0.153, 0.2399, 0.013], ["H", "16g", 0.1414, 0.2043, 0.3761], ["H", "16g", 0.184, 0.1856, 0.1476], ["F", "8f", 0, 0.0449, 0.3801], ["F", "8f", 0, 0.0654, 0.8734], ["F", "16g", 0.135, 0.0086, 0.7444]], "relaxed_in": "r²SCAN+rVV10", "before_relaxation": {"source": "a measured one from the Crystallography Open Database", "space_group": "Cmce", "cell": {"a": 14.301, "b": 7.82, "c": 15.008}, "sites": [["Ag", "8f", 0, 0.2463, 0.013], ["Nb", "8f", 0, 0.0353, 0.7486], ["C", "16g", 0.1971, 0.219, 0.4305], ["C", "16g", 0.2065, 0.2163, 0.077], ["O", "8f", 0, 0.2417, 0.2293], ["N", "16g", 0.1531, 0.2482, 0.0083], ["H", "16g", 0.1612, 0.1974, 0.3801], ["H", "16g", 0.1793, 0.1915, 0.1318], ["F", "8f", 0, 0.0317, 0.3776], ["F", "8f", 0, 0.0373, 0.8756], ["F", "16g", 0.1314, 0.0027, 0.7489]]}}, "notes_on_the_results": {"notes": ["DFT reaches this structure both by itself and after a learned potential has taken the relaxation's first steps. No distortion of lower symmetry was looked for, except any that an order of spins or orbitals brings, so the crystal may be unstable against one.", "In a separate calculation of its elastic constants at 0 K, a strain lowered the structure's energy, so it came out mechanically unstable. These values are for it undistorted.", "Through its 1 O, 2 N and 4 F, Ag shares edges with 2 Ag and 2 Nb, and corners with 2 Nb. Through its 2 O and 4 F, Nb shares edges with 2 Ag, and corners with 2 Ag and 2 Nb (Nb–O–Nb 154°). That count leaves out C.", "The strongest bonds, judged by their lengths, form chains, and the shortest contact between those is H–F at 2.29 Å. Between atoms other than H it is Ag–F at 2.60 Å.", "The formation energy is relative to fcc Ag, bcc Nb, graphite, O₂ molecules, N₂ molecules, H₂ molecules and F₂ molecules.", "The relaxed crystal is itself among the listed phases, and the Materials Project or the COD lists a sample in its space group.", "No moments survive from a start with parallel spins.", "The band gap is direct, at the zone-boundary point k = (1, 0, 0). Here k is in the reciprocal axes of the conventional cell."]}, "run_times": {"relaxation_and_ground_state": ["The learned potential PET-MAD, first guess at the structure, which DFT may not use (68 atoms): 24 s on 4 vCPUs (AMD EPYC).", "r²SCAN+rVV10 single point, 2 runs (68 atoms, 18 k-points, spin-polarised): 20 to 21 s each on 16 vCPUs (AMD EPYC).", "r²SCAN+rVV10 relaxation, 4 runs (68 atoms): from 20 s (48 k-points, 2 steps) to 50 s (18 k-points, 10 steps) on 16 vCPUs (AMD EPYC), summing to 2.0 min.", "r²SCAN+rVV10 single point with band energies, 3 runs (68 atoms, 18 k-points): from 21 s (bands at 16 k-points) to 41 s (bands at 54 k-points) on 16 vCPUs (AMD EPYC), summing to 89 s.", "Together these used 68 vCPU-minutes."]}}